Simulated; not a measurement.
{"formula": "K2ReBr6", "space_group": "C2/m", "property": "refractive index and optical absorption", "method": {"name": "r²SCAN+rVV10 by independent particles, moved to HSE06's gap, without excitons, local fields, phonons or spin–orbit coupling", "program": "dft", "known_error": "We have no test on magnets, and in our tests on 54 other crystals with direct gaps over 1.2 eV, it missed the refractive index measured below the gap by 3% on average."}, "notes": ["In a magnet one shift for all transitions is crude, and those within an ion's own shell, which colour many such crystals, are missing. If p, d or f levels of Re form a band edge, spin–orbit coupling mixes them, which can brighten a weak or forbidden transition, though not one that parity forbids.", "Spin–orbit coupling, which is left out, may change the gap and this spectrum.", "The onsets share the error of HSE06's gap. In our one test on a magnet of a 4d or 5d metal HSE06's gap was about 2 eV wider than the measured one, and in 44 magnetic insulators of 3d metals it missed by 0.7 eV on average.", "The remaining notes are on the crystal's structure and ground state.", "Without a U, the gap in r²SCAN+rVV10 of a compound with moments on an open d shell can be several times too narrow.", "With spin–orbit coupling a gap in r²SCAN+rVV10 is usually too narrow, so it needn't be nearer the real one than the gap without.", "The magnetic orders were compared without spin–orbit coupling, which is strong on Re, and can change which is lowest.", "r²SCAN+rVV10 can choose the wrong magnetic order, or give one to a crystal that really has none."], "structure": {"cell": {"a": 12.493, "b": 7.272, "c": 7.436, "beta": 126.03}, "sites": [["K", "4i", 0.2483, 0, 0.7467], ["Re", "2a", 0, 0, 0], ["Br", "4i", 0.2455, 0, 0.2988], ["Br", "8j", 0.0291, 0.2435, 0.7913]], "relaxed_in": "r²SCAN+rVV10", "starting_structure": "a calculated one from the Open Quantum Materials Database"}, "values": {"refractive_index_at_long_wavelengths": 1.99, "electronic_permittivity": 3.95, "refractive_index_at_589_nm": 2.09, "refractive_index_at_589_nm_by_polarisation": {"along c": 2.08, "along b": 2.08, "perpendicular to the bc plane": 2.1}, "birefringence_at_long_wavelengths": 0.013, "birefringence_at_589_nm": 0.027, "abbe_number": 11, "onset_of_direct_absorption_at_1_per_μm_eV": 3.02, "onset_above_band_gap_eV": 0.37, "onset_of_direct_absorption_at_10_per_μm_eV": 3.08, "direct_absorption_at_589_nm_per_μm": 0, "efficiency_of_an_ideal_solar_cell_0.5_μm_thick_by_direct_absorption_percent": 3.3}, "ground_state": {"method": "r²SCAN+rVV10", "program": "dft", "energy_above_hull_meV_per_atom": 0, "magnetic_order": "antiferromagnetic"}, "notes_on_the_results": {"notes": ["Every transition is moved up by 0.96 eV, which makes the least direct gap 2.77 eV, as in HSE06. The band gap in HSE06 is 2.65 eV, and without phonons nothing is absorbed between the two.", "The transition across r²SCAN+rVV10's least direct gap is forbidden or nearly so: its Kane energy 2|p|²/m is under 0.01 eV. The first transition at that point whose mean Kane energy is 1 eV or more lies 2.82 eV higher.", "The polarisations' onsets lie close together: their spread, from where one reaches 1 per μm to where all do, is 0.01 eV.", "Up to 10 eV, the mean ε₂, smoothed by 0.1 eV, has 7 peaks, of which the lowest in energy and the most prominent are 1.9 at 3.1 eV, 4.1 at 4.0 eV, 3.8 at 6.0 eV and 3.2 at 7.0 eV.", "Sunlight (AM1.5G) offers 4.5 mA/cm² above the band gap of 2.65 eV, of which a film 500 nm thick on a mirror, with no reflection at its front, absorbs 1.5 by direct transitions. With only the radiative loss of a perfect absorber with that gap, a film's efficiency would be 3.3%."]}, "run_times": {"this_property": ["HSE06 single point with band energies (18 atoms, 18 k-points, bands at 8 k-points, spin-polarised): 75 s on 16 vCPUs (Intel Xeon).", "r²SCAN+rVV10 single point with independent-particle optics (18 atoms, 72 k-points, 36-point k-mesh for the optics, 181 bands, k·p interpolation between the k-points, spin-polarised): 96 s on 16 vCPUs (Intel Xeon).", "r²SCAN+rVV10 single point with independent-particle optics (18 atoms, 72 k-points, 1 k-point for the optics, 45 empty bands, spin-polarised): 40 s on 16 vCPUs (Intel Xeon).", "Together these used 56 vCPU-minutes."]}}